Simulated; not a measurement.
{"material": "amorphous Hf₅₁Al₃₃Zr₁₆ oxide", "family": "amorphous high-κ oxides", "design": {"base": "Hf", "second": "Al", "second_percent": 33, "third": "Zr", "third_percent": 16, "fourth": null, "fourth_percent": 0, "nitrogen": 0}, "nominal_atomic_percent": {"Al": 11.64, "Hf": 17.99, "O": 64.73, "Zr": 5.64}, "method": "One cell of this glass, which learned potentials quenched from the melt and DFT then relaxed. One cell's values scatter about the glass's. Springs kept the hot anions from pairing. So fast a quench leaves more disorder than a real glass has, and the composition may really crystallise or unmix. VASP then calculated the cells in r²SCAN+rVV10 at one k-point, without spin. A cell counts as relaxed if no force is over 0.15 eV/Å. A learned potential proposes how the ions follow a strain or a field, and directions in which it slides are pinned. That can leave one cell's modulus a fifth too high. The moduli are Voigt's averages, an upper bound. Neighbours are counted within 1.32 times the cation's usual distance to its three nearest anions, and their means are over the cations. The mean bond length averages each kind of bond's median. The formation energy is from the elements' crystals and molecules, whose runs had their own cutoff and k-meshes, with no correction. The electrons' responses are plain r²SCAN's. The spectrum is of independent electrons on a finer mesh, with the empty bands raised by HSE06's shift. Tauc's line is fitted where α is 30,000 to 200,000 per cm, and no gap is given where it ends well below the cells' lowest transitions. The index is at 633 nm, from ε∞ in a finite field, with that spectrum's dispersion.", "check_against_measurements": {"summary": "Against measurements on dense films and bulk glasses of oxides and oxynitrides, this method's mean error, and its root-mean-square error in a change, were: density 1% low and 5% (45 cases); Young's modulus 18% low and 21% (29 cases); index 1% high and 3% (34 cases); dielectric constant κ 3% low and 37% (76 cases); Tauc gap 13% low and 23% (31 cases, and 1 with no value). Over amorphous materials of all sorts, they were 1% high and 2% for 50 bond lengths, and 1% high and 13% for 53 coordination numbers. No formation energy or thermal conductivity was compared.", "properties": {"density": {"bar": "met", "least_change_taken_as_resolved": "12%"}, "Young's modulus": {"bar": "missed, with an error in a change of 21% (23% among films), against a bar of 11% and 64% for predicting no change", "least_change_taken_as_resolved": "26%"}, "refractive index": {"bar": "missed, with an error in a change of 4.1% among films, against a bar of 3.5% and 19% for predicting no change", "least_change_taken_as_resolved": "7%"}, "dielectric constant κ": {"bar": "missed, with an error in a change of 37% (45% among films), against a bar of 15% and 90% for predicting no change", "least_change_taken_as_resolved": "57%"}, "Tauc gap": {"bar": "missed, with an error in a change of 23%, against a bar of 9% and 39% for predicting no change", "least_change_taken_as_resolved": "26%"}, "mean bond length": {"bar": "missed, with an error in a change of 2.7% among films, against a bar of 2% and 22% for predicting no change", "least_change_taken_as_resolved": "4%"}, "mean coordination number": {"bar": "missed, with an error in a change of 13% (15% among films), against a bar of 10% and 69% for predicting no change", "least_change_taken_as_resolved": "17%"}}}, "atoms_in_the_cell": {"Al": 12, "Hf": 18, "O": 64, "Zr": 5}, "density_g_per_cm3": 7.452, "youngs_modulus_gpa": 160.343, "mean_coordination": 6.0, "mean_bond_length_angstrom": 2.039, "formation_energy_ev_per_atom": -3.561, "static_dielectric_constant": 19.226, "refractive_index": 2.039, "tauc_gap_ev": 5.29, "bulk_modulus_gpa": 137.398, "shear_modulus_gpa": 61.411, "electronic_dielectric_constant": 4.045, "hse06_gap_between_levels_at_gamma_ev": 5.123, "failures": [], "structure_from_the_learned_potential": {"cubic_cell_side_angstrom": 10.397, "positions_angstrom": {"Al": [[2.439, 4.839, 10.015], [9.986, 8.417, 6.288], [6.885, 8.322, 7.099], [3.163, 1.519, 9.327], [10.186, 3.574, 0.218], [7.013, 5.274, 7.435], [1.05, 1.306, 1.391], [3.658, 5.142, 7.212], [4.501, 9.112, 8.228], [0.025, 8.377, 3.718], [6.433, 6.456, 4.589], [9.249, 5.801, 8.802]], "Hf": [[1.102, 5.89, 2.314], [2.948, 8.146, 0.935], [2.035, 10.254, 6.318], [6.599, 2.845, 0.814], [4.604, 5.065, 2.103], [8.46, 0.847, 6.498], [3.12, 7.427, 4.535], [5.654, 2.07, 7.545], [5.584, 6.402, 9.816], [3.3, 2.74, 5.109], [3.977, 1.136, 2.066], [1.586, 7.544, 8.5], [8.433, 0.849, 2.782], [6.614, 3.382, 4.842], [5.121, 10.266, 4.949], [9.908, 5.662, 5.44], [6.095, 8.509, 2.414], [0.991, 3.019, 7.675]], "O": [[0.595, 9.372, 5.088], [3.987, 1.058, 6.348], [3.22, 9.46, 4.811], [10.084, 4.667, 3.411], [6.262, 8.406, 8.797], [8.592, 3.932, 0.798], [3.965, 7.906, 9.527], [1.659, 9.019, 9.93], [8.364, 9.209, 6.628], [7.472, 5.831, 9.156], [8.902, 9.642, 9.488], [5.486, 4.979, 3.967], [9.865, 1.562, 7.66], [0.403, 2.028, 10.16], [1.916, 6.497, 0.374], [4.643, 1.659, 3.937], [9.12, 1.477, 4.672], [4.11, 5.141, 0.118], [0.521, 6.951, 6.814], [3.135, 6.448, 2.697], [1.544, 1.732, 5.56], [9.246, 7.53, 4.846], [7.292, 2.815, 2.966], [2.665, 0.983, 0.505], [2.248, 3.914, 3.857], [7.88, 5.034, 4.642], [10.06, 2.066, 2.323], [7.198, 6.911, 3.025], [1.089, 8.132, 2.192], [0.071, 3.779, 5.956], [7.986, 1.249, 0.786], [0.123, 10.271, 0.924], [1.136, 6.731, 4.262], [7.187, 0.84, 8.116], [2.048, 1.467, 2.881], [10.058, 7.204, 9.454], [7.438, 8.756, 0.917], [4.586, 0.474, 8.823], [5.909, 2.874, 9.354], [6.43, 5.003, 1.219], [2.956, 8.761, 7.39], [6.656, 6.754, 6.332], [5.23, 7.879, 4.247], [9.572, 6.511, 1.711], [6.599, 1.372, 5.695], [6.636, 10.194, 3.489], [4.659, 3.095, 1.727], [1.936, 1.064, 8.117], [4.93, 3.499, 6.056], [5.224, 5.411, 8.045], [1.25, 4.246, 1.006], [10.308, 4.348, 8.986], [9.214, 9.368, 2.833], [2.617, 3.78, 6.734], [7.185, 3.547, 6.879], [5.621, 0.849, 0.878], [0.493, 9.356, 7.554], [5.021, 7.189, 1.284], [2.663, 3.217, 9.21], [3.624, 6.27, 5.902], [4.103, 9.438, 2.171], [5.512, 9.305, 6.658], [2.464, 5.726, 8.419], [8.781, 5.676, 7.118]], "Zr": [[9.587, 8.48, 0.805], [0.27, 0.187, 9.243], [8.214, 5.173, 2.444], [6.97, 10.298, 9.942], [0.511, 2.767, 4.037]]}}, "structure_relaxed_by_dft": {"cubic_cell_side_angstrom": 10.379, "positions_angstrom": {"Al": [[2.427, 4.829, 9.994], [9.968, 8.402, 6.286], [6.869, 8.29, 7.086], [3.173, 1.515, 9.318], [10.162, 3.568, 0.219], [6.996, 5.247, 7.426], [1.052, 1.325, 1.393], [3.659, 5.12, 7.199], [4.49, 9.086, 8.216], [0.018, 8.368, 3.717], [6.424, 6.43, 4.58], [9.225, 5.786, 8.791]], "Hf": [[1.095, 5.872, 2.312], [2.949, 8.126, 0.963], [2.03, 10.247, 6.313], [6.579, 2.843, 0.803], [4.574, 5.055, 2.106], [8.448, 0.838, 6.491], [3.12, 7.422, 4.531], [5.632, 2.062, 7.521], [5.573, 6.38, 9.807], [3.296, 2.746, 5.089], [3.976, 1.141, 2.063], [1.589, 7.528, 8.498], [8.427, 0.852, 2.756], [6.612, 3.356, 4.827], [5.122, 10.252, 4.938], [9.888, 5.652, 5.434], [6.098, 8.491, 2.41], [0.994, 3.009, 7.67]], "O": [[0.58, 9.375, 5.086], [3.978, 1.066, 6.331], [3.217, 9.456, 4.808], [10.06, 4.661, 3.412], [6.241, 8.37, 8.782], [8.561, 3.926, 0.77], [3.933, 7.892, 9.516], [1.621, 8.998, 9.932], [8.344, 9.181, 6.629], [7.454, 5.811, 9.147], [8.892, 9.627, 9.463], [5.48, 4.959, 3.95], [9.865, 1.554, 7.632], [0.409, 2.035, 10.128], [1.896, 6.488, 0.366], [4.652, 1.669, 3.93], [9.082, 1.498, 4.652], [4.088, 5.136, 0.13], [0.528, 6.937, 6.807], [3.124, 6.471, 2.676], [1.544, 1.732, 5.542], [9.225, 7.518, 4.844], [7.282, 2.816, 2.936], [2.659, 0.968, 0.509], [2.261, 3.943, 3.827], [7.862, 5.02, 4.631], [10.039, 2.092, 2.301], [7.188, 6.891, 3.016], [1.079, 8.128, 2.191], [0.092, 3.782, 5.945], [7.965, 1.251, 0.769], [0.107, 10.279, 0.947], [1.132, 6.734, 4.251], [7.185, 0.852, 8.102], [2.044, 1.493, 2.884], [10.033, 7.188, 9.435], [7.433, 8.723, 0.905], [4.58, 0.463, 8.803], [5.868, 2.868, 9.332], [6.402, 5.001, 1.212], [2.953, 8.735, 7.371], [6.635, 6.727, 6.319], [5.227, 7.857, 4.236], [9.557, 6.49, 1.709], [6.585, 1.359, 5.687], [6.63, 10.188, 3.471], [4.642, 3.083, 1.722], [1.947, 1.061, 8.107], [4.933, 3.497, 6.035], [5.215, 5.392, 8.033], [1.251, 4.229, 1.007], [10.302, 4.347, 8.969], [9.182, 9.343, 2.831], [2.626, 3.756, 6.725], [7.182, 3.522, 6.864], [5.61, 0.839, 0.875], [0.497, 9.336, 7.548], [5.014, 7.186, 1.284], [2.667, 3.208, 9.202], [3.619, 6.238, 5.879], [4.1, 9.421, 2.198], [5.503, 9.29, 6.65], [2.462, 5.706, 8.398], [8.761, 5.657, 7.109]], "Zr": [[9.594, 8.459, 0.798], [0.283, 0.184, 9.237], [8.185, 5.153, 2.435], [6.966, 10.27, 9.914], [0.504, 2.771, 4.027]]}}, "run_times": ["melt and quench on the learned potential PET-MAD-S 1.6 (102 atoms): 8,041 s on 4 vCPUs (AMD EPYC).", "r²SCAN+rVV10 relaxation in VASP, 6 runs (97 to 102 atoms): 172 to 469 s each on 16 vCPUs (AMD EPYC).", "r²SCAN response to a field in VASP, 4 runs (99 to 102 atoms): 763 to 1,907 s each on 16 vCPUs (AMD EPYC, Intel Xeon).", "r²SCAN+rVV10 force constants in VASP, 4 runs (99 to 102 atoms): 388 to 820 s each on 16 vCPUs (AMD EPYC, Intel Xeon).", "r²SCAN+rVV10 elastic constants in VASP, 6 runs (97 to 102 atoms): 679 to 1,850 s each on 16 vCPUs (AMD EPYC, Intel Xeon).", "HSE06 levels in VASP, 4 runs (99 to 102 atoms): 176 to 252 s each on 16 vCPUs (AMD EPYC, Intel Xeon).", "r²SCAN optical spectrum in VASP, 4 runs (99 to 102 atoms): 369 to 735 s each on 16 vCPUs (AMD EPYC, Intel Xeon).", "melt and quench on the learned potential PET-MAD-S 1.6 (with VASP's single points, to correct its pressure), 5 runs (97 to 102 atoms): 3,555 to 9,560 s each on 4 vCPUs (AMD EPYC, Intel Xeon)."]}